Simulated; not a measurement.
{"what": "the Zn 2p, In 3d, Hf 4f and O 1s XPS lines at a defect", "defect": "a vacancy of O", "place": "1.6 Å into the amorphous In₃GaZn₂O₈ from interface 2, amorphous In₃GaZn₂O₈ over amorphous HfO₂", "stack": "amorphous HfO₂ on amorphous In₃GaZn₂O₈", "series": ["XPS lines: the O vacancy in a stack of amorphous HfO₂ on amorphous In₃GaZn₂O₈, by its depth at interface 2, amorphous In₃GaZn₂O₈ over amorphous HfO₂"], "model": "The clean cell has 260 atoms and is 11.0 × 11.0 Å in the plane. It repeats 14 Å of amorphous In₃GaZn₂O₈ and 12 Å of amorphous HfO₂, with no vacuum. The periodic stack has 14 Å of amorphous In₃GaZn₂O₈ and 12 Å of amorphous HfO₂, with two abrupt interfaces and no hydrogen. Both glasses were melted and quenched together, with walls to keep their cations from mixing, on the learned potential NEP89, and then annealed on the learned potential PET-MAD, while a restraint kept the layers from polarising along the normal. This one was chosen from 8 that r²SCAN relaxed, by their energies, gaps, built-in fields and odd coordinations. It was quenched as InGaZnO₄, and In then replaced half of the Ga, evenly in depth and on the sites with more neighbours. r²SCAN aged it by keeping whichever of 812 local disturbances lowered it, and relaxed its atoms and its period at a fixed area. The glass rearranged on that replacement, with atoms moving by up to 2.3 Å, so a site may have other neighbours than in the InGaZnO₄ stack. The disorder of so small a cell leaves a built-in field of about 0.4 V/nm in the amorphous In₃GaZn₂O₈, in r²SCAN. It is one model of many possible local structures.", "method": "XPS binding energies by ΔSCF in VASP 6.6.1, with plane waves to 420 eV and PAW potentials, in the screened hybrid HSE06, the meta-GGA r²SCAN and the GGA PBEsol, each self-consistent. A binding energy is the total energy with one core electron taken from one atom, less the ground state's, with the atoms held. The valence electrons relax about the hole. The hole is spherical and has no spin, and the other core electrons are frozen, so there are no multiplets, spin–orbit splittings, satellites or widths. The structures were relaxed beforehand in our DFT code's HSE06. The runs have the one k-point (¼, ¼, ¼). The electron leaves the cell, and the hole's periodic images are removed by this study's own solution of Komsa and Pasquarello's model, with the layers' calculated optical permittivities. That leaves a lone hole at its nearest interface, with the thick layer on each side going on for ever, and with any layer of under 8.5 Å between them as it is. No layer has free carriers. The defect has the lowest form that a search found near its site, from starts that were built by rule or proposed by learned potentials. It's named as it was built, and its bonds show what it became. Only a few of the added and near atoms have a hole. Most near ones were picked for a bond to an added atom or for the largest change of their potential in our DFT code, so they aren't typical. Each charge has the spin that a search for lower electronic states found in our DFT code, and keeps it with the hole. Of the charges that stayed at the defect, those given are up to three that HSE06 has lowest as the Fermi level crosses the upper half of the gap of amorphous In₃GaZn₂O₈, with the one at its top, and the neutral one of a bare O vacancy. None under −4 was tried, and those over +4 only for some impurities and added protons. The defect's own images are removed by that model too, with static permittivities, and its cell is lined up with the clean stack at the far atoms. The PAW files are Ga_d, Hf_sv_GW, In_d, O and Zn. VASP's warning from BRMIX comes once, as a charged cell's run starts from neutral atoms' densities, and is harmless there. Where mixing didn't settle, a run went on by direct minimisation, and any error from FEXCP is that first try's.", "known_errors": "Against measurements, this study's HSE06 values (r²SCAN's at metals) were off on average by 0.32 eV (28.4%) in 55 shifts of atoms at interfaces or defects (with the right sign in 50 of the 51 of 0.3 eV or more), 0.33 eV (12.1%) in 16 shifts between layers (with the right sign in 16 of the 16 of 0.3 eV or more) and 0.42 eV (42% of a typical shift of 1 eV) in 38 lines counted from another element's or from a metal's Fermi level. Our marks are 25% with nine right signs in ten for each of the first two groups, and 0.5 eV for the third. By those, the first misses. Without GeO₂'s values, whose miss led us to change Ge's PAW file, the first group was 0.29 eV (26.6%) off, and the first misses. 49 more measured values have no calculated one. A measured peak's assignment to a bonding is itself often inferred, and some were measured on another shell, as Ga's and Ge's 3d. Of the shifts in the first two groups, In's 2 were 0.20 eV (41%) off, too small; O's 12 were 0.50 eV (32.1%) off. As a test of the frozen core, HSE06's shifts between gas molecules were set against all-electron ΔSCF in PySCF: Zn 2p was, on average over 2 shifts, 0.07 eV (5%) too small; In 3d was, in one shift, within 0.01 eV (1%); Hf 4f was, on average over 3 shifts, 0.29 eV (21%) too large; O 1s was, on average over 15 shifts, 0.02 eV (1%) off. In r²SCAN, a cell of twice the area moved six shifts in three clean stacks by up to 0.04 eV (4% of a shift of 1 eV), and a 4 × 4 mesh of k-points by up to 0.01. A shift between two layers includes this model's interface dipole. Its error can only be judged from the band offsets, which have the functional's own error too. Over this study's defects the size checks average 0.02, 0.03 and 0.07 eV at charges 0, ±1 and ±2 (about 9, 3 and 6% of the initial-state changes), though far-reaching forms have none. At ±3 and ±4, where few have one, the correction for the defect's images averages 0.4 eV (25%). No higher charge has one, so those are the least sure. ", "notes": ["With the defect in charge +2, 5 bonds beyond the defect's own atoms have formed or broken, so the changes include a rearrangement of the stack."], "conventions": "A shift is positive where the binding energy is higher, and counts from a layer's mean line in the clean stack: Zn 2p, In 3d and O 1s from that of the amorphous In₃GaZn₂O₈ and Hf 4f and O 1s from that of the amorphous HfO₂. A mean line is that of the layer's regular inner atoms, with their mean initial state and the mean screening of up to three of them. A shift's initial-state part is that of the core's Kohn–Sham level in the ground state, and its final-state part is the rest, which comes from how the hole is screened. Where both layers have an element, each atom's shift counts from the layer in which it lies. No shift between the two layers is given, since this model's interface dipole is probably far from a real stack's. Each binding energy is calculated as a difference from the same line in a gas, and put on an absolute scale by the measured Zn 2p₃/₂ at 1029.1 eV in Zn (as given in J. Chem. Phys., 68, 696, 1978) and O 1s at 539.9 eV in H₂O (as given in Huang, J. Chem. Theory Comput., 20, 7990, 2024). A shift uses no measured value. The valence edge of amorphous In₃GaZn₂O₈ is its bulk's, at the layer's middle in the clean stack, in each functional's own bands, and a crystal's includes spin–orbit coupling. Its distance from this cell's last filled level is our DFT code's, with r²SCAN's for PBEsol. A measurement from the Fermi level is higher by that level's height over the edge. An IAO charge is an atom's charge in our DFT code's intrinsic atomic orbitals, in HSE06, without the hole. Atoms keep their numbers in the clean stack. A depth counts from the plane that divides two layers, which an interface's own atoms can lie on either side of. Interface 1 is amorphous In₃GaZn₂O₈ under amorphous HfO₂. Interface 2 is amorphous In₃GaZn₂O₈ over amorphous HfO₂. Added atoms follow the last. A change is an atom's binding energy with the defect, less its own in the clean stack. Places in Å count from the defect's centre, with z across the layers. A size check is what a cell of twice the area, relaxed again, would add to a line's initial-state part, going by the potential at that atom in our DFT code's HSE06. The values don't include it.", "mean_lines_of_the_clean_stack": [{"line": "In 3d", "layer": "amorphous In₃GaZn₂O₈", "inner_atoms": 18, "of_which_a_hole_counts_in_the_mean": 3, "shift_eV": "the zero", "In 3d binding energy from the valence edge of amorphous In₃GaZn₂O₈, less that of gaseous InCl₃ from the vacuum, eV": {"HSE06": -11.03, "r²SCAN": -10.23, "PBEsol": -9.99}, "standard_deviation_of_their_initial_state_shifts_in_PBEsol_eV": 0.2, "slope_of_the_layer's_initial_state_shifts_along_z_in_PBEsol_eV_per_nm": -0.44, "part of the line that is screening by the other layers, in the continuum model, eV": 0.0}, {"line": "Zn 2p", "layer": "amorphous In₃GaZn₂O₈", "inner_atoms": 9, "of_which_a_hole_counts_in_the_mean": 3, "shift_eV": "the zero", "Zn 2p₃/₂ binding energy from the valence edge of amorphous In₃GaZn₂O₈, eV": {"HSE06": 1019.09, "r²SCAN": 1019.82, "PBEsol": 1019.96}, "standard_deviation_of_their_initial_state_shifts_in_PBEsol_eV": 0.28, "slope_of_the_layer's_initial_state_shifts_along_z_in_PBEsol_eV_per_nm": -0.44, "part of the line that is screening by the other layers, in the continuum model, eV": 0.0}, {"line": "O 1s", "layer": "amorphous In₃GaZn₂O₈", "inner_atoms": 45, "of_which_a_hole_counts_in_the_mean": 3, "shift_eV": "the zero", "O 1s binding energy from the valence edge of amorphous In₃GaZn₂O₈, eV": {"HSE06": 527.84, "r²SCAN": 528.68, "PBEsol": 529.04}, "standard_deviation_of_their_initial_state_shifts_in_PBEsol_eV": 0.3, "slope_of_the_layer's_initial_state_shifts_along_z_in_PBEsol_eV_per_nm": -0.44, "part of the line that is screening by the other layers, in the continuum model, eV": 0.0}, {"line": "Hf 4f", "layer": "amorphous HfO₂", "inner_atoms": 20, "of_which_a_hole_counts_in_the_mean": 3, "shift_eV": "the zero", "Hf 4f binding energy on a scale that puts the mean O 1s line of the amorphous HfO₂ at 531 eV, less that of gaseous HfF₄ from the vacuum, eV": {"HSE06": -8.03, "r²SCAN": -7.96, "PBEsol": -8.09}, "standard_deviation_of_their_initial_state_shifts_in_PBEsol_eV": 0.27, "slope_of_the_layer's_initial_state_shifts_along_z_in_PBEsol_eV_per_nm": 0.06, "part of the line that is screening by the other layers, in the continuum model, eV": 0.0}, {"line": "O 1s", "layer": "amorphous HfO₂", "inner_atoms": 43, "of_which_a_hole_counts_in_the_mean": 3, "shift_eV": "the zero", "standard_deviation_of_their_initial_state_shifts_in_PBEsol_eV": 0.28, "slope_of_the_layer's_initial_state_shifts_along_z_in_PBEsol_eV_per_nm": 0.06, "part of the line that is screening by the other layers, in the continuum model, eV": 0.0}], "the_same_atoms_in_the_clean_stack": [{"atom": "Zn44", "place": "1.4 Å into the amorphous In₃GaZn₂O₈ from interface 2", "bonds_angstrom": {"O231": 1.959, "O186": 1.989, "O134": 2.041, "O110": 2.091}, "iao_charge": 1.53, "Zn 2p shift, eV": {"HSE06": 0.07, "r²SCAN": 0.09, "PBEsol": 0.06}, "parts_of_PBEsol's_shift_eV": {"initial_state": 0.02, "final_state": 0.04}}, {"atom": "In13", "place": "2.4 Å into the amorphous In₃GaZn₂O₈ from interface 2", "bonds_angstrom": {"O110": 2.082, "O102": 2.122, "O107": 2.161, "O206": 2.169, "O222": 2.176, "O231": 2.227}, "iao_charge": 1.13, "In 3d shift, eV": {"HSE06": -0.19, "r²SCAN": -0.18, "PBEsol": -0.16}, "parts_of_PBEsol's_shift_eV": {"initial_state": -0.18, "final_state": 0.02}}, {"atom": "Hf152", "place": "0.3 Å into the amorphous HfO₂ from interface 2", "bonds_angstrom": {"O67": 2.028, "O224": 2.091, "O233": 2.096, "O192": 2.171, "O107": 2.172, "O231": 2.234, "O111": 2.378}, "iao_charge": 1.58, "Hf 4f shift, eV": {"HSE06": 0.33, "r²SCAN": 0.31, "PBEsol": 0.25}, "parts_of_PBEsol's_shift_eV": {"initial_state": 0.28, "final_state": -0.03}}, {"atom": "O233", "place": "1.1 Å into the amorphous In₃GaZn₂O₈ from interface 2", "bonds_angstrom": {"Ga10": 1.873, "Hf152": 2.096, "In31": 2.136}, "bond_angles_degrees": [110, 111, 131], "iao_charge": -0.81, "O 1s shift, eV": {"HSE06": 0.07, "r²SCAN": 0.07, "PBEsol": 0.03}, "parts_of_PBEsol's_shift_eV": {"initial_state": -0.1, "final_state": 0.13}}], "with_the_defect": [{"charge": "+2", "net_spin_moment_mu_B": 0, "Fermi levels at which our DFT code's HSE06 has it lowest of the charges that stayed at the defect, in eV over the valence edge of amorphous In₃GaZn₂O₈ where that layer comes nearest, in a gap of 2.26 eV": [0.0, 2.26], "place": "1.6 Å into the amorphous In₃GaZn₂O₈ from interface 2", "new_bonds_angstrom": {"In32–O233": 2.16, "Zn44–O230": 2.02, "Zn49–O99": 2.18, "Zn50–O125": 2.23, "O92–Hf180": 2.37, "Hf142–O199": 2.27}, "broken_bonds_angstrom": {"Hf159–O199": 3.74}, "atoms_with_a_hole": [{"atom": "Zn44", "which": "2.2 Å from the defect's centre", "place": "1.5 Å into the amorphous In₃GaZn₂O₈ from interface 2", "bonds_angstrom": {"O110": 1.958, "O186": 1.984, "O134": 1.987, "O230": 2.015}, "iao_charge": 1.52, "Zn 2p shift, eV": {"HSE06": 0.84, "r²SCAN": 0.78, "PBEsol": 0.7}, "parts_of_PBEsol's_shift_eV": {"initial_state": 0.81, "final_state": -0.11}, "change_eV": {"HSE06": 0.77, "r²SCAN": 0.7, "PBEsol": 0.65}, "parts_of_PBEsol's_change_eV": {"initial_state": 0.79, "final_state": -0.14}, "size_check_eV": 0.02}, {"atom": "In13", "which": "2.4 Å from the defect's centre", "place": "2.5 Å into the amorphous In₃GaZn₂O₈ from interface 2", "bonds_angstrom": {"O102": 2.037, "O110": 2.057, "O222": 2.099, "O206": 2.124, "O107": 2.232}, "iao_charge": 1.14, "In 3d shift, eV": {"HSE06": 0.53, "r²SCAN": 0.47, "PBEsol": 0.43}, "parts_of_PBEsol's_shift_eV": {"initial_state": 0.46, "final_state": -0.03}, "change_eV": {"HSE06": 0.72, "r²SCAN": 0.64, "PBEsol": 0.59}, "parts_of_PBEsol's_change_eV": {"initial_state": 0.64, "final_state": -0.05}, "size_check_eV": 0.05}, {"atom": "Hf152", "which": "2.5 Å from the defect's centre", "place": "0.6 Å into the amorphous HfO₂ from interface 2", "bonds_angstrom": {"O67": 1.974, "O224": 2.0, "O233": 2.089, "O192": 2.142, "O107": 2.174, "O111": 2.239}, "iao_charge": 1.55, "Hf 4f shift, eV": {"HSE06": 0.66, "r²SCAN": 0.58, "PBEsol": 0.5}, "parts_of_PBEsol's_shift_eV": {"initial_state": 0.5, "final_state": 0.0}, "change_eV": {"HSE06": 0.33, "r²SCAN": 0.28, "PBEsol": 0.25}, "parts_of_PBEsol's_change_eV": {"initial_state": 0.23, "final_state": 0.02}, "size_check_eV": 0.03}, {"atom": "O233", "which": "2.2 Å from the defect's centre", "place": "1.1 Å into the amorphous In₃GaZn₂O₈ from interface 2", "bonds_angstrom": {"Ga10": 1.906, "Hf152": 2.089, "In32": 2.162, "In31": 2.325}, "iao_charge": -0.79, "O 1s shift, eV": {"HSE06": 1.05, "r²SCAN": 0.98, "PBEsol": 0.86}, "parts_of_PBEsol's_shift_eV": {"initial_state": 0.78, "final_state": 0.08}, "change_eV": {"HSE06": 0.98, "r²SCAN": 0.91, "PBEsol": 0.83}, "parts_of_PBEsol's_change_eV": {"initial_state": 0.88, "final_state": -0.05}, "size_check_eV": -0.03}], "near_atoms_angstrom": {"Zn44": [-2.18, 0.18, -0.05], "O233": [2.1, 0.57, -0.43], "O230": [-1.19, 1.93, -0.11], "In32": [0.84, 2.22, 0.18], "In13": [-0.05, -2.23, 0.9], "O110": [-1.74, -1.73, -0.17], "O107": [1.47, -1.85, -0.69], "Hf152": [1.22, -0.25, -2.14], "O222": [1.39, -1.14, 1.97], "O192": [0.4, 1.73, -2.22], "Ga10": [2.7, -0.78, 0.77], "O67": [-0.47, -1.04, -2.77], "In24": [0.23, 0.13, 3.16], "O93": [1.31, 1.82, 2.31], "O206": [-1.06, -1.71, 2.7], "O186": [-2.97, 1.08, -1.63], "Hf155": [-1.57, 2.43, -2.26]}, "PBEsol's initial-state changes of the near atoms' lines, with no hole, eV": {"Zn44 2p": 0.79, "O233 1s": 0.88, "O230 1s": 0.92, "In32 3d": 0.27, "In13 3d": 0.64, "O110 1s": 0.8, "O107 1s": 0.53, "Hf152 4f": 0.23, "O222 1s": 0.41, "O192 1s": 0.07, "Ga10 2p": 0.36, "O67 1s": 0.55, "In24 3d": 0.21, "O93 1s": 0.24, "O206 1s": 0.19, "O186 1s": 0.34, "Hf155 4f": 0.3}}, {"charge": "0", "net_spin_moment_mu_B": 0, "Fermi levels at which our DFT code's HSE06 has it lowest of the charges that stayed at the defect, in eV over the valence edge of amorphous In₃GaZn₂O₈ where that layer comes nearest, in a gap of 2.26 eV": "none", "place": "1.6 Å into the amorphous In₃GaZn₂O₈ from interface 2", "atoms_with_a_hole": [{"atom": "Zn44", "which": "1.9 Å from the defect's centre", "place": "1.6 Å into the amorphous In₃GaZn₂O₈ from interface 2", "bonds_angstrom": {"O134": 2.037, "O186": 2.062, "O110": 2.088, "O230": 2.129}, "iao_charge": 1.44, "Zn 2p shift, eV": {"HSE06": -0.11, "r²SCAN": -0.04, "PBEsol": 0.07}, "parts_of_PBEsol's_shift_eV": {"initial_state": 0.72, "final_state": -0.65}, "change_eV": {"HSE06": -0.18, "r²SCAN": -0.13, "PBEsol": 0.01}, "parts_of_PBEsol's_change_eV": {"initial_state": 0.7, "final_state": -0.69}, "size_check_eV": -0.01}, {"atom": "In13", "which": "2.2 Å from the defect's centre", "place": "2.4 Å into the amorphous In₃GaZn₂O₈ from interface 2", "bonds_angstrom": {"O110": 2.078, "O102": 2.109, "O222": 2.16, "O206": 2.171, "O107": 2.202}, "iao_charge": 0.93, "In 3d shift, eV": {"HSE06": -0.4, "r²SCAN": -0.33, "PBEsol": -0.2}, "parts_of_PBEsol's_shift_eV": {"initial_state": 0.25, "final_state": -0.45}, "change_eV": {"HSE06": -0.21, "r²SCAN": -0.15, "PBEsol": -0.04}, "parts_of_PBEsol's_change_eV": {"initial_state": 0.44, "final_state": -0.48}, "size_check_eV": -0.02}, {"atom": "Hf152", "which": "2.4 Å from the defect's centre", "place": "0.5 Å into the amorphous HfO₂ from interface 2", "bonds_angstrom": {"O67": 1.989, "O224": 2.024, "O233": 2.108, "O192": 2.142, "O107": 2.145, "O111": 2.247}, "iao_charge": 1.51, "Hf 4f shift, eV": {"HSE06": 0.06, "r²SCAN": 0.06, "PBEsol": 0.1}, "parts_of_PBEsol's_shift_eV": {"initial_state": 0.4, "final_state": -0.3}, "change_eV": {"HSE06": -0.27, "r²SCAN": -0.24, "PBEsol": -0.14}, "parts_of_PBEsol's_change_eV": {"initial_state": 0.13, "final_state": -0.27}, "size_check_eV": -0.01}, {"atom": "O233", "which": "2.4 Å from the defect's centre", "place": "1.2 Å into the amorphous In₃GaZn₂O₈ from interface 2", "bonds_angstrom": {"Ga10": 1.901, "Hf152": 2.108, "In31": 2.224, "In32": 2.292}, "iao_charge": -0.8, "O 1s shift, eV": {"HSE06": 0.28, "r²SCAN": 0.31, "PBEsol": 0.33}, "parts_of_PBEsol's_shift_eV": {"initial_state": 0.48, "final_state": -0.15}, "change_eV": {"HSE06": 0.21, "r²SCAN": 0.24, "PBEsol": 0.3}, "parts_of_PBEsol's_change_eV": {"initial_state": 0.58, "final_state": -0.28}, "size_check_eV": 0.04}], "near_atoms_angstrom": {"Zn44": [-1.9, 0.15, 0.01], "In32": [0.78, 2.0, 0.31], "In13": [0.01, -2.07, 0.81], "Hf152": [1.27, -0.25, -2.05], "O233": [2.35, 0.49, -0.4], "O107": [1.6, -1.89, -0.7], "O230": [-1.34, 2.21, -0.09], "O110": [-1.82, -1.93, -0.16], "O192": [0.44, 1.72, -2.09], "O67": [-0.4, -1.05, -2.78], "In24": [0.29, 0.08, 3.03], "O222": [1.65, -1.48, 2.08], "Ga10": [2.84, -0.87, 0.83], "O93": [1.46, 1.8, 2.4], "O206": [-1.01, -1.76, 2.69], "O186": [-2.8, 0.95, -1.67], "Hf155": [-1.53, 2.49, -2.19]}, "PBEsol's initial-state changes of the near atoms' lines, with no hole, eV": {"Zn44 2p": 0.7, "In32 3d": 0.29, "In13 3d": 0.44, "Hf152 4f": 0.13, "O233 1s": 0.58, "O107 1s": 0.34, "O230 1s": 0.56, "O110 1s": 0.4, "O192 1s": 0.08, "O67 1s": 0.23, "In24 3d": 0.09, "O222 1s": 0.31, "Ga10 2p": 0.26, "O93 1s": 0.06, "O206 1s": 0.01, "O186 1s": 0.03, "Hf155 4f": 0.17}}], "agreement_of_the_functionals_on_the_changes": {"margin": 0.1, "all methods": {"on_each_atom's_sign": {"agree": 6, "disagree": 0, "too_close_to_tell": 2}, "on_each_pair's_order": {"agree": 23, "disagree": 0, "too_close_to_tell": 5}}, "r²SCAN against HSE06": {"on_each_atom's_sign": {"agree": 8, "disagree": 0}, "on_each_pair's_order": {"agree": 23, "disagree": 0, "too_close_to_tell": 5}, "mean_difference": -0.0125, "mean_absolute_difference_as_percent_of_the_mean_size": 12.0, "mean_absolute_difference_in_changes_between_atoms_as_percent_of_their_mean_size": 11.9}, "PBEsol against HSE06": {"on_each_atom's_sign": {"agree": 6, "disagree": 0, "too_close_to_tell": 2}, "on_each_pair's_order": {"agree": 23, "disagree": 0, "too_close_to_tell": 5}, "mean_difference": 0.0125, "mean_absolute_difference_as_percent_of_the_mean_size": 28.9, "mean_absolute_difference_in_changes_between_atoms_as_percent_of_their_mean_size": 29.1}}, "median minutes for one hole on 32 CPUs, with each functional starting from the last one's orbitals": {"PBEsol": 9.1, "r²SCAN": 8.6, "HSE06": 101.5}, "run_times": ["single points of the ground state in VASP, in PBEsol, then r²SCAN, then HSE06, 3 runs (259 to 260 atoms): 6,201 to 10,254 s each on 32 vCPUs (AMD EPYC).", "single points with a core hole in VASP, in PBEsol, then r²SCAN, then HSE06, 27 runs (259 to 260 atoms): 4,225 to 14,204 s each on 32 vCPUs (AMD EPYC, Intel Xeon)."]}